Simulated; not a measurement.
{"formula": "CaAl2O4", "space_group": "P2_1/c", "property": "point defect", "of": {"defect": "Ho on Ca's site", "site": ["Ca", "4e", 0.4653, 0.2413, 0.1461]}, "method": {"name": "HSE06 supercell at one k-point, with the atoms held where r²SCAN left them after a search in PBEsol, and corrected for its size, with the 4f electrons of Ho held in the core, as many as Ho³⁺ has", "program": "VASP 6.6.1, with our DFT code for the band gap and the permittivities, and pydefect 0.10.1 for the correction", "known_error": "This sort of defect wasn't checked systematically, but donors' levels deeper than 0.1 eV were 0.3 eV from measured ones on average, and anion vacancies' 0.5 eV; any level at which the 4f shell of Ho gains or loses an electron is missing, and so is any charge that needs one."}, "notes": ["Only the nearest neighbours are listed, so longer bonds may be left out.", "The remaining notes are on the crystal's structure and ground state.", "The measured crystal that matches it was made under high pressure, and may be only metastable at normal pressure.", "A real form can lie above another if it is made at high pressure or temperature. DFT can also misrank two forms, as r²SCAN puts rutile above anatase, and hcp Co above bcc.", "The gap in r²SCAN is typically 20 to 30% too narrow, by our tests."], "caution": "Some of these results are doubtful; see the notes after them.", "structure": {"cell": {"a": 7.937, "b": 8.604, "c": 10.274, "beta": 94.99}, "sites": [["Ca", "4e", 0.0008, 0.2141, 0.128], ["Ca", "4e", 0.4653, 0.2413, 0.1461], ["Al", "4e", 0.1787, 0.5559, 0.1388], ["Al", "4e", 0.2255, 0.0591, 0.3682], ["Al", "4e", 0.2934, 0.6081, 0.6162], ["Al", "4e", 0.304, 0.0976, 0.8901], ["O", "4e", 0.0212, 0.5156, 0.8301], ["O", "4e", 0.151, 0.7424, 0.0726], ["O", "4e", 0.2147, 0.0654, 0.0393], ["O", "4e", 0.23, 0.2442, 0.2921], ["O", "4e", 0.2712, 0.0777, 0.5376], ["O", "4e", 0.2844, 0.5752, 0.2974], ["O", "4e", 0.3495, 0.5665, 0.7824], ["O", "4e", 0.4886, 0.6578, 0.5612]], "relaxed_in": "r²SCAN", "starting_structure": "a measured one from the Crystallography Open Database"}, "values": {"host_band_gap_eV": 6.26, "stable_charges": [1, 0], "further_charges_may_be_stable": true, "transition_levels": [{"charges": "+1/0", "above_valence_band_eV": null, "below_conduction_band_eV": null}]}, "ground_state": {"method": "r²SCAN", "program": "our DFT code", "energy_above_hull_meV_per_atom": 10, "magnetic_order": "none"}, "notes_on_the_results": {"notes": ["Charges from +1 to −1 were calculated, in a supercell of 112 atoms whose images lie 11.7 Å apart. There, at one mean-value k-point, away from Γ, VASP relaxed ten defect structures with PBEsol, and then, with r²SCAN, the best at each charge that the defect held. A relaxation stops, often at its first step in the second functional, once it is predicted to gain under 4 meV more in the first or 8 meV in the second, and that gain is counted. One that runs out of steps may have up to 50 meV left. The size correction (after Kumagai and Oba) uses a static permittivity of 7.9 to 11.0 by axis. Of two sites it is on the one that is lowest at a charge of +1, by 0.23 eV in PBEsol. Its other charges were started only there, and on another site its levels may differ.", "VASP then ran HSE06 on three of the defect's structures and on the perfect cell, with the atoms held. Those are the states that were stable in r²SCAN or might become so, and the hybrid hasn't tested any other charge. The valence-band top is the perfect cell's highest level, moved by r²SCAN's step from its k-point to the true top, and the gap of 6.3 eV is HSE06's by our DFT code.", "As the Fermi level rises through the gap, the defect's charge goes from +1 to 0. (+1/0) isn't settled: at a charge of 0, the study in r²SCAN, with self-interaction taken out, traps its electron, and the hybrid binds it less than that study does, and by under 0.6 eV if at all, on a structure from that study. Whatever that state's energy, the charges +1 and −1 cross 6.26 eV above the valence-band top and 0.00 eV below the conduction-band bottom, so the donor level is at least that deep. It isn't known whether the defect can turn negative.", "Counting from the valence-band top, the study from r²SCAN's energies, in the same gap, has (+1/0) at 5.80 eV. That study's energy at a charge of 0 isn't plain r²SCAN's, whose self-interaction tends to spread a carrier. The trapped electron's energy is taken from its orbital, as calculated in the same structure without that carrier.", "At a charge of +1, it has 6 O at 2.25 to 2.52 Å, where Ca had 6 O at 2.29 to 2.66 Å.", "With self-interaction taken out, the study in r²SCAN traps an electron 0.46 eV from the conduction-band bottom, at a charge of 0. Methods can differ by half an eV or more on such a carrier, even on one structure.", "The 4f electrons of Ho are held in the core, so any band edge, level or trapping that they would bring is left out. At a charge of −1 the extra electrons spread widely from each of the search's usual starting structures that settled in PBEsol, whose conduction band lies too low. So four distorted starting structures were relaxed again at a k-point where that band lies 0.62 eV higher. The lowest structure that kept those electrons localised was relaxed in r²SCAN at the usual k-point, and kept them there too.", "These further numbers aren't settled. A state at a charge of 0 isn't counted, since a carrier is bound less than in r²SCAN with its self-interaction taken out. If it is counted, then by HSE06's own states, at +1, 0 and −1, (+1/0) lies 0.17 eV inside the conduction band.", "No starting structure put a second electron into the first one's distortion, so a state with two may lie lower than any here, which would deepen its level or add one.", "HSE06 often makes so wide a gap too narrow, by a few tenths of an eV or, in the widest, by over 2 eV, so levels may lie further from one edge or both than is given, and one just inside the true gap may be missed.", "The remaining notes are on the crystal's structure and ground state.", "The crystal lies 10 meV per atom above another structure of this formula, one from the Materials Project in space group P2_1/m."]}, "run_times": {"this_property": ["Our DFT code, r²SCAN single point (56 atoms, 18 k-points): 10 s on 16 vCPUs (AMD EPYC).", "Our DFT code, HSE06 single point with band energies (56 atoms, 8 k-points, bands at 2 k-points): 3.9 min on 16 vCPUs (AMD EPYC).", "Our DFT code, r²SCAN single point with band energies (56 atoms, 36 k-points, bands at 4 k-points): 15 s on 16 vCPUs (AMD EPYC).", "Our DFT code, r²SCAN DFPT Γ-point phonons, permittivity and Born charges with their ground state (56 atoms, 18 k-points, further k-points of its own for the field's response): 2.3 min on 16 vCPUs (AMD EPYC).", "pydefect, finite-size charge corrections, 15 runs: 2 to 4 s each on 4 vCPUs, summing to 45 s.", "Its runs, timed or not, include those on the perfect crystal, and the semilocal search for the defect's structures."]}}